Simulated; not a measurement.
{"formula": "Ag2SnTeS2", "space_group": "Cmc2_1", "property": "Seebeck coefficient against doping and temperature", "of": {"carriers": "electrons"}, "method": {"name": "Boltzmann equation at a constant relaxation time, on HSE06's bands with spin–orbit coupling, as our own script fitted them to its levels and r²SCAN's", "program": "The DFT code and BoltzTraP2 26.3.1", "known_error": "In our tests on 16 doped crystals with gaps under 1 eV in r²SCAN, it missed 66 measured coefficients by 20 μV/K in the median, and nine in ten by under 70."}, "notes": ["BoltzTraP2 interpolated the bands from 160 k-points that symmetry leaves distinct, and misses further points near the edges by about 2 meV.", "Each mass is that of one parabolic band with as many electrons and the same conductivity or Seebeck coefficient.", "The values without an axis are for grains of all orientations side by side.", "While one sign of carrier conducts, the coefficient depends on how the relaxation time changes with energy, and not on its length. The second set of values has scattering in proportion to the density of states, which in doped crystals missed measurements by more, nearly always falling short, and sometimes had the wrong sign.", "Doping only moves the Fermi level in the static crystal's bands, which is crude at 10²¹ per cm³. Phonon drag and polarons are left out, and whether the crystal can be so doped or so heated isn't calculated.", "The remaining notes are on the crystal's structure and ground state.", "r²SCAN+rVV10 puts Cu's and Ag's filled d levels too high, so such a compound's gap is typically 0.6 to 1.1 eV too narrow, and can close."], "caution": "Some of these results are doubtful; see the notes after them.", "structure": {"cell": {"a": 12.358, "b": 7.323, "c": 7.091}, "sites": [["Ag", "8b", 0.1831, 0.1474, 0], ["Sn", "4a", 0, 0.3117, 0.4404], ["Te", "4a", 0, 0.3203, 0.8373], ["S", "8b", 0.1658, 0.1672, 0.3528]], "relaxed_in": "r²SCAN+rVV10", "starting_structure": "a calculated one from the Alexandria database"}, "values": {"net_doping_per_cm3": [1e+18, 1e+19, 1e+20, 1e+21], "seebeck_coefficient_microvolt_per_K": {"300 K": [-248, -92, -26, null], "600 K": [-341, -162, -56, null], "900 K": [-403, -218, -93, null]}, "seebeck_coefficient_with_scattering_by_density_of_states_microvolt_per_K": {"300 K": [-197, -51, 3, null], "600 K": [-280, -103, 3, null], "900 K": [-333, -147, -9, null]}, "seebeck_coefficient_by_axis_microvolt_per_K": {"a": {"300 K": [-249, -92, -24, null], "600 K": [-341, -160, -52, null], "900 K": [-402, -216, -91, null]}, "b": {"300 K": [-249, -93, -27, null], "600 K": [-342, -162, -57, null], "900 K": [-405, -219, -96, null]}, "c": {"300 K": [-246, -92, -27, null], "600 K": [-341, -162, -57, null], "900 K": [-403, -218, -92, null]}}, "conductivity_over_relaxation_time_1e18_per_ohm_m_s": {"300 K": [0.18, 1.6, 9.8, null], "600 K": [0.16, 1.5, 9.3, null], "900 K": [0.14, 1.3, 8.1, null]}, "conductivity_over_relaxation_time_by_axis_1e18_per_ohm_m_s": {"a": {"300 K": [0.15, 1.3, 7.8, null], "600 K": [0.13, 1.2, 7.3, null], "900 K": [0.11, 1.0, 6.4, null]}, "b": {"300 K": [0.17, 1.6, 9.7, null], "600 K": [0.15, 1.4, 9.2, null], "900 K": [0.13, 1.2, 8.0, null]}, "c": {"300 K": [0.22, 1.9, 12, null], "600 K": [0.19, 1.8, 11, null], "900 K": [0.16, 1.5, 9.8, null]}}, "undoped_seebeck_coefficient_microvolt_per_K": {"600 K": -602, "900 K": -397}, "undoped_seebeck_coefficient_with_scattering_by_density_of_states_microvolt_per_K": {"600 K": -884, "900 K": -584}, "undoped_seebeck_coefficient_by_axis_microvolt_per_K": {"a": {"600 K": -713, "900 K": -476}, "b": {"600 K": -510, "900 K": -352}, "c": {"600 K": -610, "900 K": -384}}, "undoped_conductivity_over_relaxation_time_1e18_per_ohm_m_s": {"600 K": 0.00013, "900 K": 0.0076}, "undoped_conductivity_over_relaxation_time_by_axis_1e18_per_ohm_m_s": {"a": {"600 K": 0.0001, "900 K": 0.0059}, "b": {"600 K": 0.00013, "900 K": 0.0077}, "c": {"600 K": 0.00016, "900 K": 0.0093}}, "undoped_carriers_of_each_sign_per_cm3": {"600 K": 680000000000000.0, "900 K": 4.7e+16}, "fermi_level_above_the_conduction_band_bottom_eV": {"300 K": [0.0, 0.1, 0.38, null], "600 K": [-0.08, 0.07, 0.36, null], "900 K": [-0.17, 0.03, 0.32, null]}, "conductivity_mass_in_electron_masses": {"300 K": [0.16, 0.18, 0.29, null], "600 K": [0.18, 0.19, 0.3, null], "900 K": [0.21, 0.22, 0.35, null]}, "seebeck_mass_in_electron_masses": {"300 K": [0.14, 0.15, 0.19, null], "600 K": [0.15, 0.16, 0.2, null], "900 K": [0.17, 0.17, 0.24, null]}, "highest_power_factor_over_relaxation_time_1e10_W_per_m_K2_s": {"300 K": 1.4, "600 K": 4.0, "900 K": 9.0}, "doping_at_that_power_factor_per_cm3": {"300 K": 5e+18, "600 K": 2e+20, "900 K": 4e+20}, "seebeck_coefficient_at_that_power_factor_microvolt_per_K": {"300 K": -133, "600 K": -52, "900 K": -76}, "with_a_coefficient_of_at_least_100_microvolt_per_K": {"highest_power_factor_over_relaxation_time_1e10_W_per_m_K2_s": {"600 K": 3.9, "900 K": 7.1}, "doping_at_that_power_factor_per_cm3": {"600 K": 1e+19, "900 K": 4e+19}, "seebeck_coefficient_at_that_power_factor_microvolt_per_K": {"600 K": -137, "900 K": -128}}, "gap_of_these_bands_eV": 1.06}, "ground_state": {"method": "r²SCAN+rVV10", "program": "dft", "energy_above_hull_meV_per_atom": 79, "magnetic_order": "none"}, "notes_on_the_results": {"notes": ["The bands are r²SCAN's, corrected by a fit to HSE06's own levels at 38 k-points. Near the edges the fit misses a point that is left out of it by about 8 meV, on average.", "The bands have a gap of 1.06 eV, against a gap of 0.53 eV in r²SCAN with spin–orbit coupling.", "Within 0.3 eV of their bottom, the conduction bands have minima at Γ (one valley).", "The undoped values hang on the gap, and the coefficient above all on the assumption that electrons and holes have the same relaxation time. At 600 and 900 K they hold only for a perfect crystal, since a real one's defects can outnumber so few carriers. At 600 K the coefficient can be tens of μV/K off, since the sums count no state over 18 kT from the Fermi level. At 300 K the gap is too wide for the sums to give them.", "A null Seebeck coefficient at one doping is where the Fermi level would lie over 0.5 eV beyond the gap, which wasn't calculated.", "The highest power factor is sought among the dopings of 10¹⁷ to 10²¹ per cm³ that give the coefficient the carriers' own sign, and leave the Fermi level within 0.5 eV of the gap. At 600 and 900 K it is still rising at one of those limits. At 600 and 900 K its coefficient is under 100 μV/K in size, so the carriers' own conduction of heat would leave a poor thermoelectric."]}, "run_times": {"this_property": ["r²SCAN single point, 2 runs (12 atoms): 15 s (36 k-points) and 29 s (120 k-points) on 4 vCPUs (AMD EPYC).", "r²SCAN single point with band energies (12 atoms, 72 k-points, bands at 84 k-points): 18 s on 16 vCPUs (AMD EPYC).", "r²SCAN single point with band energies (12 atoms, 72 k-points, bands at 4 k-points): 20 s on 4 vCPUs (AMD EPYC).", "r²SCAN+SOC single point with band energies, 6 runs (12 atoms, 60 k-points): from 19 s (bands at 4 k-points) to 78 s (bands at 83 k-points) on 16 vCPUs (AMD EPYC), summing to 4.1 min.", "Gaussian-process model of a hybrid's correction to the bands, 3 runs: 2 s each on 4 vCPUs (AMD EPYC), summing to 6 s.", "HSE06+SOC single point with band energies, 5 runs (12 atoms, 3×3×3 k-mesh, bands at 6 k-points, light settings): 1.8 to 2.5 min each on 32 vCPUs (AMD EPYC), summing to 10 min.", "BoltzTraP2, band interpolation and Boltzmann transport (12 atoms, 14 bands, 160 irreducible k-points): 12 s on 4 vCPUs (AMD EPYC).", "BoltzTraP2, band interpolation and search for valleys (12 atoms, 14 bands, 160 irreducible k-points): 8 s on 4 vCPUs (AMD EPYC).", "Together these used 6.6 vCPU-hours."]}}